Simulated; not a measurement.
{"series": "Capture at the (-2/-3) level of Ga_As in zinc-blende GaAs, alone and with a neighbouring defect", "what_changes": "the neighbour", "about": "These values are gathered from the members' own records, and the series may have further members that aren't given here. A pair of members is compared in the methods that have both. The methods disagree on it if two put it in opposite orders, each by more than any stated margin, and it's otherwise too close to tell if one is within that margin. Signs are counted likewise. A percentage is null where the mean size is within the margin. Agreement between methods doesn't show that they're right.", "quantities": [{"quantity": "the level above the valence band, in eV", "methods_and_checks": ["DFT, in supercells of 120 to 224 sites, with the screened hybrid HSE06, r²SCAN with 1/ε∞ of exact exchange (DD-r²SCAN), the middle-range hybrid HISS and plain r²SCAN. Each has its own band edges and its own curves, along the line between the two charges' minima. A small v is a vacancy. HSE06's levels passed their lab check, missing 55 measured ones, mostly in Si, Ge and GaN, by 0.13 eV on average (10% of the gap), while HISS's and r²SCAN's failed it. HSE06's differences within a host missed by 0.14 eV, nearly their own mean size, its only three in oxides were about 0.4 eV too shallow, and no gate oxide or silicon nitride was checked."], "members": [{"member": "Ga_As–v_As", "note": "-2 is never the stable charge. Its own record has further notes. The search for starts, in HSE06 or r²SCAN, met a state well under its own lowest Ga_As–v_As(-3), at this charge or another, in which the host had rearranged further or another defect had formed. That state wasn't taken as a start.", "HSE06": 0.98, "DD-r²SCAN": 0.97, "HISS": 1.11, "r²SCAN": 0.78}, {"member": "C_As–Ga_As", "note": "Its own record has further notes.", "HSE06": 1.11, "DD-r²SCAN": 1.1, "HISS": 1.27, "r²SCAN": 0.9}, {"member": "Ga_As–Si_As", "note": "Its own record has further notes. It's outside the gap in r²SCAN.", "HSE06": 1.18, "DD-r²SCAN": 1.17, "HISS": 1.35, "r²SCAN": 0.97}], "agreement": {"margin": 0.03, "all methods": {"on_each_member's_sign": {"agree": 3, "disagree": 0}, "on_each_pair's_order": {"agree": 3, "disagree": 0}}, "DD-r²SCAN against HSE06": {"on_each_member's_sign": {"agree": 3, "disagree": 0}, "on_each_pair's_order": {"agree": 3, "disagree": 0}, "mean_difference": -0.01, "mean_absolute_difference_as_percent_of_the_mean_size": 0.9, "mean_absolute_difference_in_changes_between_members_as_percent_of_their_mean_size": 0.0}, "HISS against HSE06": {"on_each_member's_sign": {"agree": 3, "disagree": 0}, "on_each_pair's_order": {"agree": 3, "disagree": 0}, "mean_difference": 0.153, "mean_absolute_difference_as_percent_of_the_mean_size": 14.1, "mean_absolute_difference_in_changes_between_members_as_percent_of_their_mean_size": 20.0}, "r²SCAN against HSE06": {"on_each_member's_sign": {"agree": 3, "disagree": 0}, "on_each_pair's_order": {"agree": 3, "disagree": 0}, "mean_difference": -0.207, "mean_absolute_difference_as_percent_of_the_mean_size": 19.0, "mean_absolute_difference_in_changes_between_members_as_percent_of_their_mean_size": 5.0}}}, {"quantity": "the mean of the two charges' relaxation energies, in eV", "methods_and_checks": ["DFT, in supercells of 120 to 224 sites, with the screened hybrid HSE06, r²SCAN with 1/ε∞ of exact exchange (DD-r²SCAN), the middle-range hybrid HISS and plain r²SCAN. Each has its own band edges and its own curves, along the line between the two charges' minima. A small v is a vacancy. These missed their lab check: 20 in HSE06, mostly in GaN, were too large by 0.17 eV on average (53% of their mean), as an offset and not a factor, though changes within a host were good to 28%."], "members": [{"member": "Ga_As–v_As", "note": "-2 is never the stable charge. Its own record has further notes."}, {"member": "C_As–Ga_As", "note": "Its own record has further notes."}, {"member": "Ga_As–Si_As", "note": "Its own record has further notes."}]}, {"quantity": "the classical barrier to capturing an electron, in eV, where the level is in the gap and the curves give one under 2.5", "methods_and_checks": ["DFT, in supercells of 120 to 224 sites, with the screened hybrid HSE06, r²SCAN with 1/ε∞ of exact exchange (DD-r²SCAN), the middle-range hybrid HISS and plain r²SCAN. Each has its own band edges and its own curves, along the line between the two charges' minima. A small v is a vacancy. These missed their lab check: half of 16 in HSE06 were 0.12 to 2.3 eV where the measured activation energy is under 0.09, so a high one doesn't show that the real capture is slow."], "members": [{"member": "Ga_As–v_As", "note": "-2 is never the stable charge. Its own record has further notes.", "HSE06": 0.02, "DD-r²SCAN": 0.03, "HISS": 0.08, "r²SCAN": 0.0}, {"member": "C_As–Ga_As", "note": "Its own record has further notes.", "HSE06": 0.0, "DD-r²SCAN": 0.0, "HISS": 0.02, "r²SCAN": 0.02}, {"member": "Ga_As–Si_As", "note": "Its own record has further notes.", "HSE06": 0.01, "DD-r²SCAN": 0.0, "HISS": 0.0}], "agreement": {"margin": 0.03, "all methods": {"on_each_member's_sign": {"agree": 0, "disagree": 0, "too_close_to_tell": 3}, "on_each_pair's_order": {"agree": 0, "disagree": 0, "too_close_to_tell": 3}}, "DD-r²SCAN against HSE06": {"on_each_member's_sign": {"agree": 0, "disagree": 0, "too_close_to_tell": 3}, "on_each_pair's_order": {"agree": 0, "disagree": 0, "too_close_to_tell": 3}, "mean_difference": 0.0, "mean_absolute_difference_as_percent_of_the_mean_size": null, "mean_absolute_difference_in_changes_between_members_as_percent_of_their_mean_size": null}, "HISS against HSE06": {"on_each_member's_sign": {"agree": 0, "disagree": 0, "too_close_to_tell": 3}, "on_each_pair's_order": {"agree": 0, "disagree": 0, "too_close_to_tell": 3}, "mean_difference": 0.0233, "mean_absolute_difference_as_percent_of_the_mean_size": null, "mean_absolute_difference_in_changes_between_members_as_percent_of_their_mean_size": null}, "r²SCAN against HSE06": {"on_each_member's_sign": {"agree": 0, "disagree": 0, "too_close_to_tell": 2}, "on_each_pair's_order": {"agree": 0, "disagree": 0, "too_close_to_tell": 1}, "mean_difference": 0.0, "mean_absolute_difference_as_percent_of_the_mean_size": null, "mean_absolute_difference_in_changes_between_members_as_percent_of_their_mean_size": null}}}, {"quantity": "the classical barrier to capturing a hole, in eV, where the level is in the gap and the curves give one under 2.5", "methods_and_checks": ["DFT, in supercells of 120 to 224 sites, with the screened hybrid HSE06, r²SCAN with 1/ε∞ of exact exchange (DD-r²SCAN), the middle-range hybrid HISS and plain r²SCAN. Each has its own band edges and its own curves, along the line between the two charges' minima. A small v is a vacancy. These missed their lab check: half of 16 in HSE06 were 0.12 to 2.3 eV where the measured activation energy is under 0.09, so a high one doesn't show that the real capture is slow."], "members": [{"member": "Ga_As–v_As", "note": "-2 is never the stable charge. Its own record has further notes. HSE06's is not found, as too few points count. In HSE06 the carrier moves to other atoms on the way to the valence band, and the curves follow it."}, {"member": "C_As–Ga_As", "note": "Its own record has further notes. HSE06's, DD-r²SCAN's, HISS's and r²SCAN's rest on an extended curve."}, {"member": "Ga_As–Si_As", "note": "Its own record has further notes. HSE06's, DD-r²SCAN's and HISS's rest on an extended curve."}]}]}